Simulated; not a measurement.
{"formula": "Cs4RbNaSb2", "space_group": "P-6m2", "property": "spin–orbit splittings at the band edges", "method": {"name": "r²SCAN with spin–orbit coupling", "program": "dft", "known_error": "In our tests on 11 semiconductors with no atom heavier than tellurium, r²SCAN's split-off energies were typically 5% under the measured ones (in Carrier and Wei, arXiv:cond-mat/0403409), while its gaps are usually too narrow, and its spin splittings have had only one test against measurement (Sakano et al., arXiv:1205.3005)."}, "notes": ["The bands, and so the gap, were made self-consistent with spin–orbit coupling, with no atom moved."], "caution": "The crystal's structure or ground state is in some doubt; see the notes after the results.", "structure": {"cell": {"a": 6.107, "c": 11.932}, "sites": [["Cs", "2g", 0, 0, 0.3355], ["Cs", "2h", "1/3", "2/3", 0.1652], ["Rb", "1e", "2/3", "1/3", 0], ["Na", "1f", "2/3", "1/3", 0.5], ["Sb", "1a", 0, 0, 0], ["Sb", "1d", "1/3", "2/3", 0.5]], "relaxed_in": "r²SCAN+rVV10", "starting_structure": "a calculated one from the Open Quantum Materials Database"}, "values": {"r²SCAN_gap_without_the_coupling_eV": 0.44, "r²SCAN_gap_with_the_coupling_eV": 0.38, "valence_top_at": "H", "conduction_bottom_at": "Γ", "valence_spin_splitting_meV": 140, "conduction_spin_splitting_meV": 0, "conduction_spin_splitting_coefficient_α_eV_Å": "under 0.05"}, "ground_state": {"method": "r²SCAN+rVV10", "program": "dft", "energy_above_hull_meV_per_atom": 29, "magnetic_order": "none"}, "notes_on_the_results": {"notes": ["Without the coupling, neither edge is a threefold level that lies clear of the other bands, so no split-off energy is given.", "Spins at the valence edge: the band's two branches lie 137 meV apart, with their spins along [0 0 1]. The edge is a valley away from the k-points at which time reversal makes them meet, so it has no linear coefficient. Of such points the band comes nearest to the edge at M, 20 meV lower, near which its branches part by 2αk, with α of 0.21 eV Å along [0 1 0] and next to nothing across it.", "Spins at the conduction edge: the band's two branches lie within 1 meV of each other. Near Γ they have no splitting that is linear in k, or one with a coefficient under 0.05 eV Å.", "The remaining notes are on the crystal's structure and ground state.", "In r²SCAN+rVV10, a gap as narrow as this crystal's is often half the real one, or less."]}, "run_times": {"this_property": ["r²SCAN single point, 2 runs (8 atoms): 8 s (32 k-points) and 30 s (144 k-points) on 4 vCPUs (Intel Xeon).", "r²SCAN single point with band energies, 3 runs (8 atoms, 75 k-points): from 15 s (bands at 18 k-points) to 25 s (bands at 56 k-points) on 4 vCPUs (Intel Xeon), summing to 62 s.", "r²SCAN+SOC single point with band energies (8 atoms, 75 k-points, with a search for the band edges over many further k-points): 28 s on 16 vCPUs (Intel Xeon).", "Together these used 14 vCPU-minutes."]}}